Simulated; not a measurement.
{"formula": "Bi2Se3", "space_group": "P2_1/m", "property": "refractive index and optical absorption", "method": {"name": "r²SCAN with spin–orbit coupling, by independent particles, with the shift that would give HSE06's gap without the coupling, and without excitons, local fields or phonons", "program": "dft", "known_error": "In our tests it missed 15 measured gaps of compounds of Tl, Pb or Bi by 0.4 eV on average, mostly too low, and eight refractive indices were 4% too high."}, "notes": ["Each transition is smeared by 0.1 eV, which limits how well an onset is placed.", "The remaining notes are on the crystal's structure and ground state.", "The ground state's two gaps alone don't show whether spin–orbit coupling has inverted the bands.", "Without spin–orbit coupling, the gap in r²SCAN+rVV10 of a compound of Pb, Bi or Po can be far wider than the real one, as it is in PbTe and Bi₂Te₃.", "With spin–orbit coupling a gap in r²SCAN+rVV10 is usually too narrow, unless the bands are inverted, so it needn't be nearer the real one than the gap without."], "structure": {"cell": {"a": 7.186, "b": 4.129, "c": 10.518, "beta": 99.43}, "sites": [["Bi", "2e", 0.1417, 0.25, 0.1412], ["Bi", "2e", 0.2668, 0.25, 0.5168], ["Se", "2e", 0.5306, 0.25, 0.3313], ["Se", "2e", 0.7614, 0.25, 0.0248], ["Se", "2e", 0.9483, 0.25, 0.6626]], "relaxed_in": "r²SCAN+rVV10", "starting_structure": "a calculated one from the Open Quantum Materials Database"}, "values": {"refractive_index_at_long_wavelengths": 4.11, "electronic_permittivity": 16.9, "refractive_index_at_589_nm": 4.39, "refractive_index_at_589_nm_by_polarisation": {"along b": 4.18, "perpendicular to the bc plane": 4.3, "along c": 4.75}, "birefringence_at_long_wavelengths": 0.433, "birefringence_at_589_nm": 0.57, "abbe_number": null, "onset_of_direct_absorption_at_1_per_μm_eV": 0.84, "onset_above_band_gap_eV": 0.19, "onset_of_direct_absorption_at_10_per_μm_eV": 1.34, "direct_absorption_at_589_nm_per_μm": 40, "efficiency_of_an_ideal_solar_cell_0.5_μm_thick_by_direct_absorption_percent": 18.7}, "measured": ["Measured on Bi2Se3 (R-3m): electronic permittivity 29 (in the basal plane, 298 K, free-carrier (Drude) part separated, infrared reflectance oscillator fit).", "Measured on Bi2Se3 (phase not stated): electronic permittivity 29 (in the basal plane, 15 K, infrared reflectance).", "Measured on Bi2Se3 (R-3m): electronic permittivity 25.6 (in the basal plane, infrared reflectivity)."], "ground_state": {"method": "r²SCAN+rVV10", "program": "dft", "energy_above_hull_meV_per_atom": 36, "magnetic_order": "none"}, "notes_on_the_results": {"notes": ["Every transition is moved up by 0.17 eV, which without the coupling would make the least direct gap 1.21 eV, as in HSE06. The coupling narrows r²SCAN's least direct gap by 0.53 eV, to 0.52 eV, which the shift makes 0.68 eV. It narrows r²SCAN's band gap by 0.49 eV, and the same change turns the 1.14 eV in HSE06 into 0.65 eV.", "Some polarisation reaches 1 per μm at 0.81 eV, and at 0.98 eV all of them do, a spread of 0.16 eV. The first polarisation lies at 25° from c and the last along a, 75° apart.", "Up to 8 eV, the mean ε₂, smoothed, has a peak of 21 at 2.7 eV.", "Light of 589 nm lies above the direct gap, so the index there is the real part of a complex one, which we haven't tested and which can change fast with the wavelength. The mean index doesn't rise from 656 nm to 486, where it is 4.67 and 4.13, so it has no Abbe number.", "Sunlight (AM1.5G) offers 61.1 mA/cm² above the band gap of 0.65 eV, of which a film 500 nm thick on a mirror, with no reflection at its front, absorbs 54.2. With only the radiative loss of a perfect absorber with that gap, a film's efficiency would be 18.7%.", "Without the coupling, by the same functional and shift, absorption would reach 1 per μm at 1.59 eV, which is 0.45 eV above its band gap of 1.14 eV; the spread between polarisations would be 0.35 eV; at 589 nm the absorption would be 15 per μm and the index 5.15; a film's efficiency would be 23.9%.", "The remaining notes are on the crystal's structure and ground state.", "The crystal lies 36 meV per atom above another structure of this formula, a measured one (COD 9011965) in space group R-3m."]}, "run_times": {"this_property": ["r²SCAN single point, 2 runs (10 atoms): 13 s (36 k-points) and 19 s (144 k-points) on 4 vCPUs (AMD EPYC).", "r²SCAN single point with band energies (10 atoms, 36 k-points, bands at 89 k-points): 12 s on 16 vCPUs (AMD EPYC).", "r²SCAN single point with band energies (10 atoms, 36 k-points, bands at 36 k-points): 18 s on 4 vCPUs (AMD EPYC).", "HSE06 single point with band energies (10 atoms, 70 k-points, bands at 6 k-points): 62 s on 16 vCPUs (AMD EPYC).", "r²SCAN+SOC single point with band energies (10 atoms, 36 k-points, with a search for the band edges over many further k-points): 25 s on 16 vCPUs (AMD EPYC).", "r²SCAN+SOC ground state and band symmetries (10 atoms, 96 k-points): 99 s on 16 vCPUs (AMD EPYC).", "r²SCAN+SOC single point with independent-particle optics (10 atoms, 120 k-points, 960-point k-mesh for the optics, 108 empty bands): 57 min on 16 vCPUs (AMD EPYC).", "r²SCAN single point with independent-particle optics (10 atoms, 120 k-points, 960-point k-mesh for the optics, 54 empty bands): 2.3 min on 16 vCPUs (AMD EPYC).", "r²SCAN single point with independent-particle optics (10 atoms, 60 k-points, 54 empty bands): 8.2 min on 4 vCPUs (AMD EPYC).", "Together these used 17 vCPU-hours."]}}